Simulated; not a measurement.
{"formula": "SrS", "space_group": "Fm-3m", "property": "the optical frequencies, with the atoms that move in each", "method": {"name": "lattice dynamics at Γ, starting from the crystal as relaxed in SCAN", "program": "VASP 6.6.1", "run_in": "SCAN", "as_run": ["VASP calculated the vibrations at Γ from displacements in SCAN, for the relaxed crystal."], "in_general": "The harmonic frequencies at the zone centre of the primitive cell are calculated in the ground state's own method and magnetic order, for a metal or an insulator. They leave out the longitudinal shift, anharmonicity and the rest of the zone, so they can't show that a crystal is stable. Against 15 or more crystals' measurements, r²SCAN's and HSE06's highest frequency was typically 2 or 3% off, more if soft. Our DFT code gives the force constants, or VASP the forces on displaced atoms, from which our own scripts take them. The scripts impose the crystal's symmetry and the acoustic sum rule, and find the modes."}, "notes": ["VASP calculated the vibrations at Γ from displacements in SCAN, for the relaxed crystal."], "structure": {"cell": {"a": 6.008}, "sites": [["Sr", "4a", 0, 0, 0], ["S", "4b", 0.5, 0.5, 0.5]], "relaxed_in": "SCAN", "starting_structure": "a measured one from the Crystallography Open Database"}, "values": {"lowest_optical_vibration_at_Γ_in_cm⁻¹": 194, "highest_vibration_at_Γ_without_the_longitudinal_shift_in_cm⁻¹": 194}, "notes_on_the_results": {"notes": ["Optical vibrations at Γ in cm⁻¹: 194 (×3). Its kinetic energy is 73% S and 27% Sr. In a polar crystal these are the transverse frequencies.", "Each element's frequency in cm⁻¹, if one of its atoms moved in every primitive cell, all in step, with the other atoms held, as a root mean square over sites and directions: Sr 100 and S 166. The root mean square of all the frequencies at Γ, with the three acoustic ones as zero, is 137 cm⁻¹."]}, "run_times": {"this_calculation": ["VASP, SCAN forces in one displaced cell for Γ phonons, 4 runs (2 atoms, 6×6×6 k-mesh): 30 to 57 s each on 16 vCPUs (AMD EPYC), summing to 2.9 min."]}}